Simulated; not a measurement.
{"formula": "LaNiIn", "space_group": "C2/m", "property": "optical response and colour of a metal", "method": {"name": "r²SCAN", "program": "dft", "known_error": "In our tests on 21 metals, its reflectance near 633 nm missed the measured one by 4 percentage points in the median, but by 19 to 28 in copper, TiN and AuAl₂, and in an earlier test by 38 in VN."}, "notes": ["The spectrum is that of independent particles, without local fields or spin–orbit coupling. The free electrons' damping isn't calculated, but taken as 0.1 eV. The transitions between bands are smeared by 0.1 eV, and their lifetimes, which would smooth peaks and dips, are left out.", "A reflectance is a flat surface's at normal incidence, and the colour is that of its mirror reflection in daylight. They and ε are means over polarisations. The film is free-standing and has that mean ε, and the sunlight is AM1.5G. The sphere is far smaller than the wavelength, and a value for a range is a mean over photon energy. The dip is the lowest clear local minimum from 390 to 750 nm, and its place is only rough.", "r²SCAN misplaces the f levels of La, so the transitions from or to them are unreliable.", "The lowest plasmon is taken as the first energy at which ε₁ rises through zero with an ε₂ under 2, or under 5 if that zero is sharp. The strongest peak of energy loss can lie far higher. Over 8 eV ε₁ often grazes zero, so the plasmon can be many eV wide, and another zero could have counted. Its energy hasn't been tested against measurement."], "values": {"unscreened_plasma_energy_of_free_electrons_eV": 3.07, "least_unscreened_plasma_energy_over_polarisations_eV": 2.73, "polarisation_of_plasmon_and_onset": "in the direction in which the crystal conducts best", "lowest_plasmon_eV": 12.08, "interband_onset_eV": null, "reflectance_percent": {"450 nm": 51, "550 nm": 48, "633 nm": 52, "650 nm": 53}, "permittivity_at_633_nm": {"ε1": 1.2, "ε2": 19}, "dip_in_reflectance": {"wavelength_nm": 540, "reflectance_percent": 48}, "interband_ε2": {"0.5 eV": 43, "0.75 eV": 37, "1 eV": 29, "1.25 eV": 27, "1.5 eV": 23, "2 eV": 19, "3 eV": 14, "5 eV": 7.2}, "colour_CIELAB": {"L*": 76, "a*": 3, "b*": -2, "C*": 4}, "sunlight_absorbed_by_an_opaque_piece_percent": 45, "daylight_through_a_10_nm_film_percent": 25, "width_of_hyperbolic_range_eV": 0.0, "absorption_of_a_small_sphere_in_water_um2_per_um3": {"400 to 700 nm": 16, "700 to 1350 nm": 5.4}, "mean_interband_ε2_from_800_to_2500_nm": 31}, "structure": {"cell": {"a": 11.88, "b": 4.552, "c": 5.168, "beta": 101.25}, "sites": [["La", "4i", 0.1299, 0, 0.3126], ["Ni", "4i", 0.206, 0, 0.8649], ["In", "4i", 0.4111, 0, 0.1966]], "relaxed_in": "r²SCAN", "starting_structure": "a calculated one from the Open Quantum Materials Database"}, "ground_state": {"method": "r²SCAN", "program": "dft", "energy_above_hull_meV_per_atom": 0, "magnetic_order": "none"}, "notes_on_the_results": {"notes": ["The free electrons' plasma energy is 3.07 eV (3.3 along b, 3.1 nearly perpendicular to the bc plane and 2.7 at 8° from c). The plasmon is given for light polarised in the direction in which the crystal conducts best. That polarisation's ε₁ first rises through zero at 2.05 eV, but with an ε₂ of 10 that is too damped to count as a plasmon. The lowest zero that is sharp, or has little loss, is the plasmon at 12.08 eV.", "For light polarised in the direction in which the crystal conducts best, the ε₂ of the transitions between bands is already over 1 at 0.3 eV, the lowest energy that is looked at, so no onset is given. A clear window, in which it stays under 1 just above the plasmon, is looked for only where the plasmon lies under 5 eV.", "At 633 nm, by axis, ε is −3.7 + 21i at 49° from a, −1.3 + 11i along b and 8.6 + 26i at 38° from c. Depending on the polarisation, the reflectance runs from 46 to 56%, a contrast of 9 points by the unrounded values.", "The absorption of a small sphere of it in water has no strong, clear peak between 0.5 and 5 eV, but rises to 70 μm² per μm³ by 5 eV. The sphere's plasmon needs ε₁ near −3.5 and a small ε₂.", "From 0.50 eV to 2.84 eV, ε₁ is negative for one polarisation and positive for another, and that is the widest of several such stretches. But to count as hyperbolic it has to be larger in size than ε₂ in both, and no such range is 0.05 eV wide. Within that stretch it comes nearest at 1.04 eV, where ε is −11 + 28i along b and 17 + 30i at 13° from c."]}, "run_times": {"this_property": ["r²SCAN single point with independent-particle optics (6 atoms, 420 k-points, 210-point k-mesh for the optics, 116 bands, k·p interpolation between the k-points): 2.0 min on 4 vCPUs (AMD EPYC)."]}}